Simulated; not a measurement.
{"formula": "MgZnSi2As4", "space_group": "I-4", "property": "vacancy", "of": {"defect": "Mg vacancy", "charge": 0}, "method": {"name": "r²SCAN supercell, relaxed in a fixed cell", "program": "dft", "known_error": "In 25 pure metals the vacancy's energy was 0.3 eV from the measured one on average and up to 1.1 eV off, and five vacancies other than O's in compounds with a gap were 0.2 to 1.1 eV too low; no alloy or metallic compound was checked, and of magnetic compounds only two oxides, whose O vacancies were 0.3 and 0.9 eV too high."}, "notes": ["It is in a supercell of 64 atoms that repeats every 11.5 Å.", "In the compound the chemical potential of Mg is at most its element's, and wherever it is lower, the vacancy costs less by as much.", "Only the neutral defect was calculated, though in a crystal with a gap a charged one may cost less.", "The remaining notes are on the crystal's structure and ground state.", "The gap in r²SCAN is typically 20 to 30% too narrow, by our tests."], "caution": "Some of these results are doubtful; see the notes after them.", "structure": {"cell": {"a": 5.742, "c": 10.893}, "sites": [["Mg", "2a", 0, 0, 0], ["Zn", "2c", 0, 0.5, 0.25], ["Si", "2b", 0, 0, 0.5], ["Si", "2d", 0, 0.5, 0.75], ["As", "8g", 0.2253, 0.2425, 0.6282]], "relaxed_in": "r²SCAN", "starting_structure": "a calculated one from the Open Quantum Materials Database"}, "values": {"formation_energy_with_its_atom_put_in_its_element_eV": 3.49, "the_same_with_no_atom_moved_eV": 3.81, "element_as": "hcp Mg (space group P6_3/mmc)", "change_of_net_moment_muB": null}, "ground_state": {"method": "r²SCAN", "program": "dft", "energy_above_hull_meV_per_atom": 14, "magnetic_order": "none"}, "notes_on_the_results": {"notes": ["Relaxing moves the nearest atoms: 4 As by 0.24 Å inwards.", "It has a moment of 1.64 μB. This cell's electrons don't divide between the spins in whole numbers, as a lone defect's would, so its moment is unsure. The crystal's gap in r²SCAN is 1.49 eV, and the vacancy leaves 2.0 empty states about 0.1 eV above the valence band.", "A learned potential (PET-OMat) gave DFT its first guess, and found no other low minimum by pushing the atoms around this vacancy. Two further starting structures for DFT had a new bond between two of the vacancy's anions. Those gave no clearly lower form."]}, "run_times": {"this_property": ["The learned potential PET-OMat, relaxations of a supercell with a vacancy (63 atoms, 1 defect position): 27 s on 16 vCPUs (AMD EPYC).", "r²SCAN relaxation in a fixed cell, 7 runs (9 k-points): from 31 s (64 atoms, 4 steps) to 1.7 min (63 atoms, spin-polarised, 4 steps) on 16 vCPUs (AMD EPYC), summing to 7.6 min.", "r²SCAN single point, 14 runs (63 atoms, spin-polarised): from 34 s to 90 s (both of those: 9 k-points) on 16 vCPUs (AMD EPYC), summing to 15 min.", "r²SCAN single point, 2 runs (8 atoms): 15 s (72 k-points) and 17 s (128 k-points) on 4 vCPUs (Intel Xeon).", "Together these used 6.1 vCPU-hours.", "Its runs, timed or not, include those on the perfect crystal, but not any shared ones behind its element's energy."]}}